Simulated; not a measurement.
{"series": "A free film of a compound in the phase antipolar orthorhombic (Pbca) with (100) faces, 12 layers of cations thick, at its crystal's own lattice, bare", "what_changes": "the compound", "about": "These values are gathered from the members' own records, and the series may have further members that aren't given here. A pair of members is compared in the methods that have both. The methods disagree on it if two put it in opposite orders, each by more than any stated margin, and it's otherwise too close to tell if one is within that margin. Signs are counted likewise. A percentage is null where the mean size is within the margin. Agreement between methods doesn't show that they're right.", "quantities": [{"quantity": "the mean surface energy of its two faces, in J/m²", "methods_and_checks": ["Single points, in VASP unless another code is named, on r²SCAN+rVV10 structures that the learned potential PET-MAD searched, at 0 K with static nuclei. One-shot HSE06 is HSE06's energy and levels on r²SCAN+rVV10's orbitals, without self-consistency. r²SCAN+rVV10's bare surface energies, as means over Wulff shapes, against 17 measured on oxides, nearly all by calorimetry on powders: 28% off on average (our mark is 25%), and 7 are too large in size; the changes between them are 79% off (mark 50%), and 37 of 49 go the right way. This missed our marks. The measurements disagree too: monoclinic ZrO2 has 3.45 J/m² by its heat of solution (Radha et al., 2009), and 1.93 by that of adsorbing water (Drazin and Castro, 2015). r²SCAN+rVV10's shifts of the outer atoms, against 18 from diffraction on TiO2, Al2O3, MgO and ZnO: 64% off on average (our mark is 40%), and 12 are too large in size; 16 of 18 have the right sign. This missed our marks. A search with twice the effort, from another seed, found a lower form, by over 0.02 J/m², in 0 of 40 bare films that keep their phase. The largest gain was 0.00 J/m², or 0% of their mean surface energy. The records give the forms so found, but a film with no such start may have missed as much."], "members": [{"member": "HfO2", "r²SCAN+rVV10": 2.371, "r²SCAN": 2.112, "PBEsol": 1.947, "LDA": 2.163, "one-shot HSE06": 1.956}, {"member": "ZrO2", "note": "A triplet of the film was tried, and didn't converge.", "r²SCAN+rVV10": 2.118, "r²SCAN": 1.878, "PBEsol": 1.723, "LDA": 1.943, "one-shot HSE06": 1.752}, {"member": "Hf0.5Zr0.5O2", "r²SCAN+rVV10": 2.234, "r²SCAN": 1.985, "PBEsol": 1.827, "LDA": 2.044, "one-shot HSE06": 1.846}], "agreement": {"margin": 0.02, "all methods": {"on_each_member's_sign": {"agree": 3, "disagree": 0}, "on_each_pair's_order": {"agree": 3, "disagree": 0}}, "r²SCAN against r²SCAN+rVV10": {"on_each_member's_sign": {"agree": 3, "disagree": 0}, "on_each_pair's_order": {"agree": 3, "disagree": 0}, "mean_difference": -0.249, "mean_absolute_difference_as_percent_of_the_mean_size": 11.1, "mean_absolute_difference_in_changes_between_members_as_percent_of_their_mean_size": 7.5}, "PBEsol against r²SCAN+rVV10": {"on_each_member's_sign": {"agree": 3, "disagree": 0}, "on_each_pair's_order": {"agree": 3, "disagree": 0}, "mean_difference": -0.409, "mean_absolute_difference_as_percent_of_the_mean_size": 18.2, "mean_absolute_difference_in_changes_between_members_as_percent_of_their_mean_size": 11.5}, "LDA against r²SCAN+rVV10": {"on_each_member's_sign": {"agree": 3, "disagree": 0}, "on_each_pair's_order": {"agree": 3, "disagree": 0}, "mean_difference": -0.191, "mean_absolute_difference_as_percent_of_the_mean_size": 8.5, "mean_absolute_difference_in_changes_between_members_as_percent_of_their_mean_size": 13.0}, "one-shot HSE06 against r²SCAN+rVV10": {"on_each_member's_sign": {"agree": 3, "disagree": 0}, "on_each_pair's_order": {"agree": 3, "disagree": 0}, "mean_difference": -0.39, "mean_absolute_difference_as_percent_of_the_mean_size": 17.4, "mean_absolute_difference_in_changes_between_members_as_percent_of_their_mean_size": 19.4}}}, {"quantity": "the film's energy over the compound's usual crystal, in meV per cation", "methods_and_checks": ["Single points, in VASP unless another code is named, on r²SCAN+rVV10 structures that the learned potential PET-MAD searched, at 0 K with static nuclei. One-shot HSE06 is HSE06's energy and levels on r²SCAN+rVV10's orbitals, without self-consistency. r²SCAN+rVV10's bare surface energies, as means over Wulff shapes, against 17 measured on oxides, nearly all by calorimetry on powders: 28% off on average (our mark is 25%), and 7 are too large in size; the changes between them are 79% off (mark 50%), and 37 of 49 go the right way. This missed our marks. The measurements disagree too: monoclinic ZrO2 has 3.45 J/m² by its heat of solution (Radha et al., 2009), and 1.93 by that of adsorbing water (Drazin and Castro, 2015). r²SCAN+rVV10's shifts of the outer atoms, against 18 from diffraction on TiO2, Al2O3, MgO and ZnO: 64% off on average (our mark is 40%), and 12 are too large in size; 16 of 18 have the right sign. This missed our marks. A search with twice the effort, from another seed, found a lower form, by over 0.02 J/m², in 0 of 40 bare films that keep their phase. The largest gain was 0.00 J/m², or 0% of their mean surface energy. The records give the forms so found, but a film with no such start may have missed as much."], "members": [{"member": "HfO2", "r²SCAN+rVV10": 348.3, "r²SCAN": 333.0, "PBEsol": 308.6, "LDA": 324.8, "one-shot HSE06": 324.5}, {"member": "ZrO2", "note": "A triplet of the film was tried, and didn't converge.", "r²SCAN+rVV10": 315.8, "r²SCAN": 301.1, "PBEsol": 280.9, "LDA": 296.9, "one-shot HSE06": 298.4}, {"member": "Hf0.5Zr0.5O2", "r²SCAN+rVV10": 329.7, "r²SCAN": 314.7, "PBEsol": 292.9, "LDA": 308.9, "one-shot HSE06": 309.4}], "agreement": {"margin": 3.0, "all methods": {"on_each_member's_sign": {"agree": 3, "disagree": 0}, "on_each_pair's_order": {"agree": 3, "disagree": 0}}, "r²SCAN against r²SCAN+rVV10": {"on_each_member's_sign": {"agree": 3, "disagree": 0}, "on_each_pair's_order": {"agree": 3, "disagree": 0}, "mean_difference": -15.0, "mean_absolute_difference_as_percent_of_the_mean_size": 4.5, "mean_absolute_difference_in_changes_between_members_as_percent_of_their_mean_size": 1.8}, "PBEsol against r²SCAN+rVV10": {"on_each_member's_sign": {"agree": 3, "disagree": 0}, "on_each_pair's_order": {"agree": 3, "disagree": 0}, "mean_difference": -37.1, "mean_absolute_difference_as_percent_of_the_mean_size": 11.2, "mean_absolute_difference_in_changes_between_members_as_percent_of_their_mean_size": 14.8}, "LDA against r²SCAN+rVV10": {"on_each_member's_sign": {"agree": 3, "disagree": 0}, "on_each_pair's_order": {"agree": 3, "disagree": 0}, "mean_difference": -21.1, "mean_absolute_difference_as_percent_of_the_mean_size": 6.4, "mean_absolute_difference_in_changes_between_members_as_percent_of_their_mean_size": 14.2}, "one-shot HSE06 against r²SCAN+rVV10": {"on_each_member's_sign": {"agree": 3, "disagree": 0}, "on_each_pair's_order": {"agree": 3, "disagree": 0}, "mean_difference": -20.5, "mean_absolute_difference_as_percent_of_the_mean_size": 6.2, "mean_absolute_difference_in_changes_between_members_as_percent_of_their_mean_size": 19.7}}}, {"quantity": "the film's gap, in eV", "methods_and_checks": ["Single points, in VASP unless another code is named, on r²SCAN+rVV10 structures that the learned potential PET-MAD searched, at 0 K with static nuclei. One-shot HSE06 is HSE06's energy and levels on r²SCAN+rVV10's orbitals, without self-consistency. The crystals' ionisation energies in HSE06, one-shot or self-consistent, against 9 from photoemission on oxides and GaN: 7% off on average (our mark is 10%), and 3 are too large in size; the changes between them are 71% off (mark 50%), and 24 of 27 go the right way. This missed our marks. A search with twice the effort, from another seed, found a lower form, by over 0.02 J/m², in 0 of 40 bare films that keep their phase. The largest gain was 0.00 J/m², or 0% of their mean surface energy. The records give the forms so found, but a film with no such start may have missed as much. One-shot gaps are wider than self-consistent ones by 10% in TiO2, 32% in CeO2, and within 5% of them in our other compounds that had both."], "members": [{"member": "HfO2", "r²SCAN+rVV10": 4.32, "one-shot HSE06": 5.51}, {"member": "ZrO2", "note": "A triplet of the film was tried, and didn't converge.", "r²SCAN+rVV10": 4.04, "one-shot HSE06": 5.25}, {"member": "Hf0.5Zr0.5O2", "r²SCAN+rVV10": 4.11, "one-shot HSE06": 5.32}], "agreement": {"margin": 0.05, "one-shot HSE06 against r²SCAN+rVV10": {"on_each_member's_sign": {"agree": 3, "disagree": 0}, "on_each_pair's_order": {"agree": 3, "disagree": 0}, "mean_difference": 1.2, "mean_absolute_difference_as_percent_of_the_mean_size": 28.9, "mean_absolute_difference_in_changes_between_members_as_percent_of_their_mean_size": 7.1}}}, {"quantity": "the crystal's ionisation energy through the film's faces, as their mean, in eV", "methods_and_checks": ["Single points, in VASP unless another code is named, on r²SCAN+rVV10 structures that the learned potential PET-MAD searched, at 0 K with static nuclei. One-shot HSE06 is HSE06's energy and levels on r²SCAN+rVV10's orbitals, without self-consistency. The crystals' ionisation energies in HSE06, one-shot or self-consistent, against 9 from photoemission on oxides and GaN: 7% off on average (our mark is 10%), and 3 are too large in size; the changes between them are 71% off (mark 50%), and 24 of 27 go the right way. This missed our marks. A search with twice the effort, from another seed, found a lower form, by over 0.02 J/m², in 0 of 40 bare films that keep their phase. The largest gain was 0.00 J/m², or 0% of their mean surface energy. The records give the forms so found, but a film with no such start may have missed as much. One-shot gaps are wider than self-consistent ones by 10% in TiO2, 32% in CeO2, and within 5% of them in our other compounds that had both."], "members": [{"member": "HfO2", "r²SCAN+rVV10": 7.93, "one-shot HSE06": 8.69}, {"member": "ZrO2", "note": "A triplet of the film was tried, and didn't converge.", "r²SCAN+rVV10": 7.72, "one-shot HSE06": 8.47}, {"member": "Hf0.5Zr0.5O2", "r²SCAN+rVV10": 7.79, "one-shot HSE06": 8.55}], "agreement": {"margin": 0.05, "one-shot HSE06 against r²SCAN+rVV10": {"on_each_member's_sign": {"agree": 3, "disagree": 0}, "on_each_pair's_order": {"agree": 3, "disagree": 0}, "mean_difference": 0.757, "mean_absolute_difference_as_percent_of_the_mean_size": 9.7, "mean_absolute_difference_in_changes_between_members_as_percent_of_their_mean_size": 4.8}}}, {"quantity": "the mean surface stress, in N/m", "methods_and_checks": ["Single points, in VASP unless another code is named, on r²SCAN+rVV10 structures that the learned potential PET-MAD searched, at 0 K with static nuclei. One-shot HSE06 is HSE06's energy and levels on r²SCAN+rVV10's orbitals, without self-consistency. It hasn't been checked against measurements. A search with twice the effort, from another seed, found a lower form, by over 0.02 J/m², in 0 of 40 bare films that keep their phase. The largest gain was 0.00 J/m², or 0% of their mean surface energy. The records give the forms so found, but a film with no such start may have missed as much."], "members": [{"member": "HfO2", "r²SCAN+rVV10": -0.83}, {"member": "ZrO2", "note": "A triplet of the film was tried, and didn't converge.", "r²SCAN+rVV10": -0.95}, {"member": "Hf0.5Zr0.5O2", "r²SCAN+rVV10": -0.95}]}]}